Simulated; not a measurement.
{"formula": "PdCuAuGa", "space_group": "Pmmm", "property": "Mössbauer parameters", "of": {"nucleus": "197Au"}, "method": {"name": "r²SCAN", "program": "dft", "known_error": "Those of linear gold(I) were 11 to 38% too small, and those of square-planar gold(III) up to 1.9 mm/s off, most of all where the measured one is near zero."}, "notes": ["Spin–orbit coupling is left out, which can move the gradients at and beside Au. In our tests it moved some heavy elements' by next to nothing, and Bi's in Bi₂Se₃ by over half."], "structure": {"cell": {"a": 3.638, "b": 3.912, "c": 4.092}, "sites": [["Pd", "1a", 0, 0, 0], ["Cu", "1d", 0.5, 0, 0.5], ["Au", "1g", 0, 0.5, 0.5], ["Ga", "1f", 0.5, 0.5, 0]], "relaxed_in": "r²SCAN", "starting_structure": "a calculated one from the Alexandria database"}, "values": {"sites": {"Au": {"isomer_shift_mm_per_s": null, "quadrupole_splitting_mm_per_s": -1.66, "Vzz_1e21_V_per_m2": -14.6, "asymmetry": 0.68, "Vzz_axis": "along b"}}}, "ground_state": {"method": "r²SCAN", "program": "dft", "energy_above_hull_meV_per_atom": 69, "magnetic_order": "none"}, "notes_on_the_results": {"notes": ["The parameters are for atoms at rest. Velocities are for the γ ray of 77.3 keV. The splitting has the sign of eQVzz, for the ground level's tabulated quadrupole moment Q of +547 mb (Stone, IAEA, INDC(NDS)-0833, 2021).", "At Au the isomer shift comes out as +2.02 mm/s.", "By Löwdin's projections in the DFT code, Au's d orbitals hold 9.64 electrons, and dxy + dx²−y² − (dxz + dyz)/2 − dz² is −0.04, with z along the axis of Vzz. These counts move charge from anions to cations, so they compare only between sites with like neighbours, and to about 0.03 electron. A positive imbalance makes Vzz more positive, but uneven p orbitals, which aren't counted, often outweigh it.", "The isomer shift is against a source in Pt, from the density at the nucleus by a straight line that is fitted to the measured shifts of 12 sites. It misses those by nearly a fifth of their range, so the shift isn't given as a value."]}, "run_times": {"this_property": ["r²SCAN single point with electric field gradients (4 atoms, 16,720 k-points): 86 s on 4 vCPUs (Intel Xeon).", "r²SCAN single point with electric field gradients on a coarser k-mesh as a check (4 atoms, 6,720 k-points): 54 s on 4 vCPUs (Intel Xeon).", "r²SCAN single point (4 atoms, 3,432 k-points): 31 s on 4 vCPUs (AMD EPYC).", "Together these used 11 vCPU-minutes."]}}